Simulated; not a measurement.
{"property": "adsorption energy beyond DFT", "adsorbate": "MoO2Cl2", "adsorbate_name": "dichlorodioxomolybdenum", "adsorbate_formula": "Cl2MoO2", "surface": "Mo(110), with half a layer of O in threefold hollows (2×1)", "series": ["Adsorption of compounds of Mo on Mo(110), with half a layer of O in threefold hollows (2×1), changing the ligands", "Adsorption of MoO2Cl2 on metals with adsorbed O, changing the metal, with its usual cover of O", "Adsorption of MoO2Cl2 on the metals, nitrides and oxides that meet in selective deposition, changing the surface"], "definition": "The energy of the slab with one adsorbate, less those of the relaxed clean slab and the free adsorbate, so that a negative one means binding. It has no zero-point, thermal or spin–orbit term.", "slab": "The slab was cut from the bulk crystal, with 4 atomic layers. The lowest 2 are held at the bulk's places. Its cell has 64 Mo and 8 O, and one adsorbate on one side, which is 0.89 per nm².", "structures": "A value beyond DFT is from single points on r²SCAN+rVV10's lattice and structures, and not at its own minimum. The structure with the adsorbate is the lowest found in which it stays whole, from poses that learned potentials proposed. Its Mo is bonded to 1 Mo and 1 O of the surface; 1 of its O is bonded to 3 Mo of the surface; 1 of its O is bonded to 2 Mo of the surface.", "methods": {"RPA": "Exact exchange and the RPA's correlation on PBEsol's orbitals, with PAW, cutoffs of 570 eV for the orbitals and 200 eV for the response, and the DFT code's own corrections for that cutoff and for the mesh. It takes the whole slab, without spin, in a cell 24 Å high, with a shifted 2×2 mesh, and the free adsorbate in a box. The slab has Fermi–Dirac smearing of 0.1 eV.", "the functionals": "Plane-wave PAW DFT, with a dipole correction and Gaussian smearing of 0.2 eV, extrapolated to none. r²SCAN+rVV10 relaxed the slabs at a cutoff of 570 eV with a Γ-centred 3×3 mesh. rev-vdW-DF2 and vdW-DF2 each relaxed the lowest structure and its references again, with no search of its own (so a looser form may be lower in it) and with the slab scaled to its own lattice, at 510 eV (570 for vdW-DF2). The free adsorbate is in a box, at Γ with 0.01 eV of smearing. The DFT code's cutoffs are the middle of a smooth edge, and its single points have its search for lower electronic states. The slab's runs have no spin, and that with the adsorbate was tested for a magnetic state."}, "known_errors": {"beyond DFT": "This sort of face and adsorbate is unchecked against measurements. Against 16 measured energies of NH₃ and small organic molecules on Cu, Ag, Au and Pt, RPA erred by 0.12 eV (18%) on average, and missed our marks for changes between like cases; r²SCAN+rVV10 erred by 0.22 eV (31%) in the same cases. In tests of convergence alone, a finer mesh or a higher response cutoff moved the RPA by 0.01 eV (1%) on average.", "the functionals": "This sort of face wasn't checked against measurements. On others r²SCAN+rVV10 mostly bound small adsorbates too strongly, with mean errors of 23% for atoms, radicals and CO on bare metals, 31% for other molecules there and 41% on bare conducting compounds. Against the RPA on its own structures, on Cu, Ru, Mo and TiN, r²SCAN+rVV10 bound molecules more strongly by 0.42 eV on average (44%, in 38 cases), and atoms and radicals by 0.45 eV (12%, in 17). rev-vdW-DF2 did so by 21% and 13%. In 70 random cases, two searches that were at least as thorough as this one differed by over 0.05 eV in five (by up to 1.2 eV, or about 50%), and in a sixth only one of them found a minimum with the molecule whole. So a lower structure is missed in a few per cent or more. In 25 cases, 1.3 to 2 times the area moved the energy by 0.02 eV on average (1%), and 0.19 at most. On ten metallic faces two more held layers moved CO's and O's energies by 0.06 eV on average (2%), and by 0.13 at most."}, "notes": ["The pattern of O is borrowed from W(110)."], "doubts": ["Some of these results are doubtful; see the notes after them."], "adsorption_energy_eV": {"RPA": -2.16, "r²SCAN+rVV10": -2.54, "rev-vdW-DF2": -2.13, "vdW-DF2": -1.59}, "agreement": "All the methods agree on the sign.", "structure": {"about": "In Å, from the slab's nearest atom, with z along the outward normal.", "cell_ang": [[10.891, 0.0, 0.0], [-3.63, 10.268, 0.0], [0.0, 0.0, 29.0]], "adsorbate": ["Mo 0.11 -0.44 2.59", "O -0.18 -2.14 2.10", "O -1.12 0.81 1.50", "Cl 1.80 -0.43 4.11", "Cl -1.49 -0.14 4.15"], "nearest_atoms_of_the_slab": ["Mo 0.00 0.00 0.00", "O 1.40 0.75 1.43", "Mo 0.87 -2.57 0.25", "Mo -1.01 2.58 0.20", "Mo -2.67 -0.06 0.19", "Mo -1.74 -2.64 0.22", "O 2.39 -1.71 1.35", "O -4.09 0.89 1.31", "O 0.51 3.41 1.34", "O -3.15 -1.72 1.32", "O -2.27 -4.30 1.32", "Mo -3.59 2.51 0.18", "Mo 2.82 -0.11 0.18", "Mo 1.87 2.44 0.20", "Mo -1.77 1.24 -2.07", "Mo -0.84 -5.22 0.19"]}, "notes_on_the_results": {"doubts": ["It counts as whole, but has 1 Mo–O bond stretched by over 18%, and so has gone part of the way to a reaction."]}, "run_times": ["the RPA on PBEsol's orbitals, in the DFT code, 2 runs (72 to 77 atoms): 219 to 230 s each on one H200.", "the RPA on PBEsol's orbitals, for the free adsorbate, in the DFT code (5 atoms): 26 s on one H200."]}